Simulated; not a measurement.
{"material": "amorphous Mg₀.₈La₀.₂O₁.₁ on GaN", "family": "amorphous insulators on GaN and silicon carbide", "design": {"channel": "GaN", "host": "Mg", "guest": "La", "share": 0.2, "nitrogen": 0}, "what": "one periodic stack of amorphous Mg₀.₈La₀.₂O₁.₁ and GaN(0001), with two interfaces", "formula": "Ga120La12Mg48H18N120O75", "method": "Quenched from the melt with the learned potential PET-MAD, and partly relaxed in r²SCAN with the channel's inner planes held. The barriers use this stack's line-up, HSE06 edges for the channel, and dielectric-dependent PBE0 edges for the vibrating glass. The channel is two mirrored halves, whose backs are capped with hydrogen and face each other across a gap.", "check_against_measurements": {"summary": "Barriers for holes were compared with 18 photoemission values from three groups, mostly of simple oxides on GaN. A change of insulator within one group's values was 0.63 eV off, against 1.03 eV for predicting no change, but among the metal oxides alone it was hardly better than predicting no change. Barriers for electrons failed the same check (1.6 eV off, no better than no change), and oxynitrides, the interface's own dipole and the other properties are unchecked.", "properties": {"barrier for holes": {"bar": "missed, with an error in a change of 0.63 eV, where 0.5 was allowed and predicting no change gives 1.03", "least_change_taken_as_resolved": "0.65 eV"}}, "failed": {"barrier for electrons": "an error in a change of 1.63 eV, against a bar of 0.50 and 1.60 for predicting no change"}}, "known_limit": "Against 12 measured cases on GaN and SiC, ten of this method's conduction edges were within about 0.8 eV, as often high as low. MgO's was about 3 eV too low, and that of an oxide of Al and Ti 1.5 eV too high. So a change in the barrier for electrons between insulators was no better than predicting none.", "caveats": ["By our own rule, a cell is partly crystallised if its cations' strongest Bragg peak is over half a perfect crystal's. Glassy ones have 0.15 to 0.4 of it, and some lie between.", "The hybrid's gaps of these glasses can miss those of real films by about 2 eV either way. Silica's is 9.9 eV against a measured 8.9 (Afanas'ev and Stesmans, 2000), and MgO's barriers on GaN are 2.3 eV for holes and 0.1 for electrons, against a measured 1.2 and 2.8 (Supardan and colleagues, 2019)."], "why_null": "On GaN, this method put the conduction edge about 3 eV too low for MgO, and 1.5 eV too high for an oxide of Al and Ti, so it gives no barrier for electrons for insulators like those.", "against_photoemission": "This very pair wasn't compared. In the check's MgO on GaN, the insulator's conduction edge over the channel's valence edge is 2.91 eV below one group's measured value, and the barrier for holes is 1.12 eV above one group's measured value. This design may miss by another amount.", "quench_ps": 13.8, "partly_crystallised": false, "strongest_bragg_peak_of_the_cations": 0.259, "barriers_ev": {"electrons": null, "holes": 1.661}, "r2scan_gap_at_one_k_point_ev": 2.408, "largest_force_left_ev_angstrom": 0.533, "structure_from_learned_potential": {"lattice_angstrom": [[9.567, 5.524, 0.0], [-9.567, 5.524, 0.0], [0.0, 0.0, 46.992]], "sites_fractional": [["Ga", 0.9963, 0.4956, 0.5971], ["Ga", 0.1662, 0.8293, 0.5969], ["Ga", 0.9998, 0.9965, 0.5979], ["Ga", 0.1619, 0.3265, 0.5986], ["Ga", 0.3268, 0.6554, 0.5964], ["Ga", 0.3337, 0.163, 0.5966], ["Ga", 0.4993, 0.4936, 0.5967], ["Ga", 0.6607, 0.8244, 0.5976], ["Ga", 0.4966, 0.9922, 0.597], ["Ga", 0.6653, 0.3307, 0.5956], ["Ga", 0.8313, 0.6653, 0.5979], ["Ga", 0.8281, 0.1592, 0.5938], ["N", 0.1627, 0.6608, 0.5833], ["N", 0.3321, 0.9952, 0.5832], ["N", 0.1648, 0.1631, 0.584], ["N", 0.3293, 0.4904, 0.5835], ["N", 0.495, 0.825, 0.5835], ["N", 0.4985, 0.3285, 0.5824], ["N", 0.6649, 0.662, 0.5833], ["N", 0.8302, 0.9908, 0.5836], ["N", 0.6609, 0.1607, 0.5825], ["N", 0.8328, 0.4994, 0.5834], ["N", 0.9991, 0.8304, 0.5838], ["N", 0.9984, 0.33, 0.5835], ["Ga", 0.1662, 0.6661, 0.5418], ["Ga", 0.3333, 0.9995, 0.5418], ["Ga", 0.1664, 0.1665, 0.5422], ["Ga", 0.3328, 0.4984, 0.542], ["Ga", 0.4997, 0.8324, 0.5419], ["Ga", 0.4997, 0.3328, 0.5414], ["Ga", 0.6667, 0.6662, 0.5419], ["Ga", 0.8331, 0.9978, 0.5418], ["Ga", 0.6652, 0.1659, 0.5413], ["Ga", 0.8336, 0.5005, 0.5419], ["Ga", 0.9998, 0.833, 0.5422], ["Ga", 0.0009, 0.3338, 0.5418], ["N", 0.0, 0.5, 0.5282], ["N", 0.1667, 0.8333, 0.5282], ["N", 0.0, 0.0, 0.5282], ["N", 0.1667, 0.3333, 0.5282], ["N", 0.3333, 0.6667, 0.5282], ["N", 0.3333, 0.1667, 0.5282], ["N", 0.5, 0.5, 0.5282], ["N", 0.6667, 0.8333, 0.5282], ["N", 0.5, 0.0, 0.5282], ["N", 0.6667, 0.3333, 0.5282], ["N", 0.8333, 0.6667, 0.5282], ["N", 0.8333, 0.1667, 0.5282], ["Ga", 0.0, 0.5, 0.4865], ["Ga", 0.1667, 0.8333, 0.4865], ["Ga", 0.0, 0.0, 0.4865], ["Ga", 0.1667, 0.3333, 0.4865], ["Ga", 0.3333, 0.6667, 0.4865], ["Ga", 0.3333, 0.1667, 0.4865], ["Ga", 0.5, 0.5, 0.4865], ["Ga", 0.6667, 0.8333, 0.4865], ["Ga", 0.5, 0.0, 0.4865], ["Ga", 0.6667, 0.3333, 0.4865], ["Ga", 0.8333, 0.6667, 0.4865], ["Ga", 0.8333, 0.1667, 0.4865], ["N", 0.1667, 0.6667, 0.4729], ["N", 0.3333, 1.0, 0.4729], ["N", 0.1667, 0.1667, 0.4729], ["N", 0.3333, 0.5, 0.4729], ["N", 0.5, 0.8333, 0.4729], ["N", 0.5, 0.3333, 0.4729], ["N", 0.6667, 0.6667, 0.4729], ["N", 0.8333, 1.0, 0.4729], ["N", 0.6667, 0.1667, 0.4729], ["N", 0.8333, 0.5, 0.4729], ["N", 0.0, 0.8333, 0.4729], ["N", 1.0, 0.3333, 0.4729], ["Ga", 0.1667, 0.6667, 0.4313], ["Ga", 0.3333, 1.0, 0.4313], ["Ga", 0.1667, 0.1667, 0.4313], ["Ga", 0.3333, 0.5, 0.4313], ["Ga", 0.5, 0.8333, 0.4313], ["Ga", 0.5, 0.3333, 0.4313], ["Ga", 0.6667, 0.6667, 0.4313], ["Ga", 0.8333, 1.0, 0.4313], ["Ga", 0.6667, 0.1667, 0.4313], ["Ga", 0.8333, 0.5, 0.4313], ["Ga", 0.0, 0.8333, 0.4313], ["Ga", 1.0, 0.3333, 0.4313], ["N", 0.0, 0.5, 0.4176], ["N", 0.1667, 0.8333, 0.4176], ["N", 0.0, 0.0, 0.4176], ["N", 0.1667, 0.3333, 0.4176], ["N", 0.3333, 0.6667, 0.4176], ["N", 0.3333, 0.1667, 0.4176], ["N", 0.5, 0.5, 0.4176], ["N", 0.6667, 0.8333, 0.4176], ["N", 0.5, 0.0, 0.4176], ["N", 0.6667, 0.3333, 0.4176], ["N", 0.8333, 0.6667, 0.4176], ["N", 0.8333, 0.1667, 0.4176], ["Ga", 0.0, 0.5, 0.376], ["Ga", 0.1667, 0.8333, 0.376], ["Ga", 0.0, 0.0, 0.376], ["Ga", 0.1667, 0.3333, 0.376], ["Ga", 0.3333, 0.6667, 0.376], ["Ga", 0.3333, 0.1667, 0.376], ["Ga", 0.5, 0.5, 0.376], ["Ga", 0.6667, 0.8333, 0.376], ["Ga", 0.5, 0.0, 0.376], ["Ga", 0.6667, 0.3333, 0.376], ["Ga", 0.8333, 0.6667, 0.376], ["Ga", 0.8333, 0.1667, 0.376], ["N", 0.1667, 0.6667, 0.3624], ["N", 0.3333, 1.0, 0.3624], ["N", 0.1667, 0.1667, 0.3624], ["N", 0.3333, 0.5, 0.3624], ["N", 0.5, 0.8333, 0.3624], ["N", 0.5, 0.3333, 0.3624], ["N", 0.6667, 0.6667, 0.3624], ["N", 0.8333, 1.0, 0.3624], ["N", 0.6667, 0.1667, 0.3624], ["N", 0.8333, 0.5, 0.3624], ["N", 0.0, 0.8333, 0.3624], ["N", 1.0, 0.3333, 0.3624], ["H", 0.3333, 1.0, 0.3407], ["H", 0.1667, 0.1667, 0.3407], ["H", 0.3333, 0.5, 0.3407], ["H", 0.5, 0.8333, 0.3407], ["H", 0.6667, 0.6667, 0.3407], ["H", 0.6667, 0.1667, 0.3407], ["H", 0.8333, 0.5, 0.3407], ["H", 0.0, 0.8333, 0.3407], ["H", 1.0, 0.3333, 0.3407], ["Ga", 0.9978, 0.5024, 0.0006], ["Ga", 0.1678, 0.8422, 0.9995], ["Ga", 0.0025, 0.0075, 0.0004], ["Ga", 0.1685, 0.339, 0.9983], ["Ga", 0.337, 0.6707, 0.9996], ["Ga", 0.3339, 0.1694, 0.9993], ["Ga", 0.5011, 0.5049, 0.0011], ["Ga", 0.6662, 0.8351, 0.0004], ["Ga", 0.5024, 0.0013, 0.0004], ["Ga", 0.665, 0.3337, 0.0011], ["Ga", 0.832, 0.666, 0.0005], ["Ga", 0.8392, 0.1715, 0.0017], ["N", 0.1678, 0.6727, 0.0122], ["N", 0.3358, 0.0041, 0.0133], ["N", 0.1694, 0.1728, 0.0132], ["N", 0.3326, 0.5029, 0.0137], ["N", 0.5005, 0.8355, 0.0142], ["N", 0.4987, 0.3352, 0.0138], ["N", 0.6685, 0.6701, 0.0143], ["N", 0.8341, 0.0019, 0.0141], ["N", 0.6689, 0.1682, 0.014], ["N", 0.8315, 0.5005, 0.0144], ["N", 0.9996, 0.8371, 0.0132], ["N", 0.0045, 0.3393, 0.0141], ["Ga", 0.1672, 0.6678, 0.0546], ["Ga", 0.3337, 0.0006, 0.0551], ["Ga", 0.1674, 0.168, 0.0549], ["Ga", 0.3328, 0.5001, 0.0551], ["Ga", 0.5001, 0.8334, 0.0554], ["Ga", 0.4996, 0.3333, 0.0553], ["Ga", 0.6671, 0.6672, 0.0555], ["Ga", 0.8334, 0.9998, 0.0555], ["Ga", 0.6669, 0.1667, 0.0555], ["Ga", 0.8332, 0.5001, 0.0556], ["Ga", 0.0, 0.8338, 0.055], ["Ga", 0.0014, 0.3343, 0.0554], ["N", 0.0, 0.5, 0.0689], ["N", 0.1667, 0.8333, 0.0689], ["N", 0.0, 0.0, 0.0689], ["N", 0.1667, 0.3333, 0.0689], ["N", 0.3333, 0.6667, 0.0689], ["N", 0.3333, 0.1667, 0.0689], ["N", 0.5, 0.5, 0.0689], ["N", 0.6667, 0.8333, 0.0689], ["N", 0.5, 0.0, 0.0689], ["N", 0.6667, 0.3333, 0.0689], ["N", 0.8333, 0.6667, 0.0689], ["N", 0.8333, 0.1667, 0.0689], ["Ga", 0.0, 0.5, 0.1105], ["Ga", 0.1667, 0.8333, 0.1105], ["Ga", 0.0, 0.0, 0.1105], ["Ga", 0.1667, 0.3333, 0.1105], ["Ga", 0.3333, 0.6667, 0.1105], ["Ga", 0.3333, 0.1667, 0.1105], ["Ga", 0.5, 0.5, 0.1105], ["Ga", 0.6667, 0.8333, 0.1105], ["Ga", 0.5, 0.0, 0.1105], ["Ga", 0.6667, 0.3333, 0.1105], ["Ga", 0.8333, 0.6667, 0.1105], ["Ga", 0.8333, 0.1667, 0.1105], ["N", 0.1667, 0.6667, 0.1242], ["N", 0.3333, 1.0, 0.1242], ["N", 0.1667, 0.1667, 0.1242], ["N", 0.3333, 0.5, 0.1242], ["N", 0.5, 0.8333, 0.1242], ["N", 0.5, 0.3333, 0.1242], ["N", 0.6667, 0.6667, 0.1242], ["N", 0.8333, 1.0, 0.1242], ["N", 0.6667, 0.1667, 0.1242], ["N", 0.8333, 0.5, 0.1242], ["N", 0.0, 0.8333, 0.1242], ["N", 1.0, 0.3333, 0.1242], ["Ga", 0.1667, 0.6667, 0.1658], ["Ga", 0.3333, 1.0, 0.1658], ["Ga", 0.1667, 0.1667, 0.1658], ["Ga", 0.3333, 0.5, 0.1658], ["Ga", 0.5, 0.8333, 0.1658], ["Ga", 0.5, 0.3333, 0.1658], ["Ga", 0.6667, 0.6667, 0.1658], ["Ga", 0.8333, 1.0, 0.1658], ["Ga", 0.6667, 0.1667, 0.1658], ["Ga", 0.8333, 0.5, 0.1658], ["Ga", 0.0, 0.8333, 0.1658], ["Ga", 1.0, 0.3333, 0.1658], ["N", 0.0, 0.5, 0.1794], ["N", 0.1667, 0.8333, 0.1794], ["N", 0.0, 0.0, 0.1794], ["N", 0.1667, 0.3333, 0.1794], ["N", 0.3333, 0.6667, 0.1794], ["N", 0.3333, 0.1667, 0.1794], ["N", 0.5, 0.5, 0.1794], ["N", 0.6667, 0.8333, 0.1794], ["N", 0.5, 0.0, 0.1794], ["N", 0.6667, 0.3333, 0.1794], ["N", 0.8333, 0.6667, 0.1794], ["N", 0.8333, 0.1667, 0.1794], ["Ga", 0.0, 0.5, 0.2211], ["Ga", 0.1667, 0.8333, 0.2211], ["Ga", 0.0, 0.0, 0.2211], ["Ga", 0.1667, 0.3333, 0.2211], ["Ga", 0.3333, 0.6667, 0.2211], ["Ga", 0.3333, 0.1667, 0.2211], ["Ga", 0.5, 0.5, 0.2211], ["Ga", 0.6667, 0.8333, 0.2211], ["Ga", 0.5, 0.0, 0.2211], ["Ga", 0.6667, 0.3333, 0.2211], ["Ga", 0.8333, 0.6667, 0.2211], ["Ga", 0.8333, 0.1667, 0.2211], ["N", 0.1667, 0.6667, 0.2347], ["N", 0.3333, 1.0, 0.2347], ["N", 0.1667, 0.1667, 0.2347], ["N", 0.3333, 0.5, 0.2347], ["N", 0.5, 0.8333, 0.2347], ["N", 0.5, 0.3333, 0.2347], ["N", 0.6667, 0.6667, 0.2347], ["N", 0.8333, 1.0, 0.2347], ["N", 0.6667, 0.1667, 0.2347], ["N", 0.8333, 0.5, 0.2347], ["N", 0.0, 0.8333, 0.2347], ["N", 1.0, 0.3333, 0.2347], ["H", 0.3333, 1.0, 0.2564], ["H", 0.1667, 0.1667, 0.2564], ["H", 0.3333, 0.5, 0.2564], ["H", 0.5, 0.8333, 0.2564], ["H", 0.6667, 0.6667, 0.2564], ["H", 0.6667, 0.1667, 0.2564], ["H", 0.8333, 0.5, 0.2564], ["H", 0.0, 0.8333, 0.2564], ["H", 1.0, 0.3333, 0.2564], ["O", 0.8001, 0.7862, 0.6916], ["O", 0.3261, 0.3139, 0.6843], ["O", 0.8053, 0.4996, 0.8084], ["O", 0.8335, 0.6608, 0.961], ["La", 0.6264, 0.0252, 0.8264], ["La", 0.0076, 0.1213, 0.7919], ["Mg", 0.6642, 0.6714, 0.9413], ["O", 0.7011, 0.033, 0.9136], ["Mg", 0.9315, 0.2253, 0.7177], ["Mg", 0.3463, 0.0063, 0.6565], ["Mg", 0.6828, 0.1903, 0.8931], ["Mg", 0.4291, 0.4707, 0.7118], ["Mg", 0.1773, 0.8198, 0.6994], ["Mg", 0.8214, 0.6644, 0.8974], ["Mg", 0.4381, 0.7389, 0.7083], ["O", 0.4418, 0.8885, 0.7808], ["Mg", 0.9822, 0.4845, 0.8864], ["Mg", 0.6586, 0.3326, 0.8303], ["O", 0.3479, 0.8734, 0.9103], ["Mg", 0.3362, 0.4742, 0.6547], ["Mg", 0.3716, 0.3926, 0.8284], ["O", 0.8333, 0.6719, 0.6376], ["O", 0.6158, 0.9173, 0.703], ["La", 0.1746, 0.0839, 0.7257], ["Mg", 0.127, 0.4356, 0.8324], ["Mg", 0.5779, 0.3108, 0.7118], ["Mg", 0.3703, 0.0072, 0.8795], ["O", 0.9976, 0.6519, 0.687], ["O", 0.5065, 0.5124, 0.9622], ["O", 0.0823, 0.8142, 0.8038], ["Mg", 0.8216, 0.6311, 0.7042], ["Mg", 0.9616, 0.7729, 0.767], ["O", 0.5508, 0.4151, 0.8498], ["Mg", 0.9951, 0.3469, 0.9411], ["O", 0.4385, 0.9199, 0.8525], ["O", 0.4968, 0.3813, 0.7395], ["Mg", 0.1761, 0.1822, 0.9402], ["O", 0.8516, 0.1761, 0.9624], ["O", 0.204, 0.9879, 0.8582], ["O", 0.8695, 0.7583, 0.8611], ["Mg", 0.0615, 0.7851, 0.8629], ["La", 0.4939, 0.7075, 0.7885], ["Mg", 0.0178, 0.599, 0.7329], ["O", 0.9853, 0.9544, 0.7567], ["Mg", 0.5092, 0.3646, 0.8899], ["La", 0.8194, 0.3317, 0.7703], ["O", 0.3146, 0.7789, 0.6841], ["Mg", 0.0113, 0.832, 0.6555], ["O", 0.1787, 0.9792, 0.6818], ["Mg", 0.8284, 0.0017, 0.9448], ["O", 0.8376, 0.3444, 0.9141], ["O", 0.7236, 0.7288, 0.7768], ["O", 0.8349, 0.5847, 0.7446], ["La", 0.7125, 0.641, 0.8268], ["O", 0.6173, 0.1965, 0.7989], ["O", 0.1933, 0.2599, 0.7581], ["O", 0.0605, 0.1364, 0.8997], ["O", 0.6664, 0.8373, 0.9612], ["Mg", 0.0148, 0.6096, 0.8111], ["Mg", 0.2333, 0.8284, 0.7735], ["Mg", 0.9692, 0.3134, 0.6513], ["La", 0.8201, 0.9881, 0.665], ["O", 0.3414, 0.1626, 0.6356], ["Mg", 0.3562, 0.516, 0.9395], ["O", 0.0066, 0.0206, 0.9606], ["O", 0.4999, 0.4662, 0.7945], ["O", 0.6692, 0.4735, 0.6842], ["O", 0.6532, 0.3211, 0.9617], ["O", 0.8375, 0.1186, 0.7547], ["O", 0.4991, 0.9828, 0.6368], ["O", 0.5002, 0.4835, 0.6355], ["O", 0.7101, 0.2167, 0.8535], ["O", 0.1666, 0.869, 0.9593], ["Mg", 0.2287, 0.0115, 0.8144], ["O", 0.4876, 0.6871, 0.9102], ["O", 0.4947, 0.1764, 0.9037], ["Mg", 0.4964, 0.0819, 0.7681], ["O", 0.8149, 0.2099, 0.6841], ["O", 0.4109, 0.6171, 0.741], ["O", 0.0064, 0.3343, 0.7993], ["O", 0.8174, 0.1546, 0.6323], ["O", 0.5106, 0.005, 0.9608], ["La", 0.8323, 0.9578, 0.8801], ["Mg", 0.1859, 0.1604, 0.6578], ["Mg", 0.3661, 0.0247, 0.9405], ["O", 0.9982, 0.6656, 0.9001], ["Mg", 0.1883, 0.3402, 0.8953], ["O", 0.2199, 0.3573, 0.8559], ["O", 0.1284, 0.8126, 0.7382], ["O", 0.1709, 0.8255, 0.6362], ["Mg", 0.659, 0.1679, 0.6509], ["O", 0.5975, 0.7837, 0.8384], ["Mg", 0.1402, 0.1393, 0.856], ["La", 0.189, 0.4668, 0.7633], ["O", 0.0993, 0.6128, 0.7739], ["O", 0.3089, 0.6311, 0.6355], ["Mg", 0.8261, 0.503, 0.6543], ["Mg", 0.4662, 0.7967, 0.6535], ["Mg", 0.5187, 0.8514, 0.9365], ["O", 0.3158, 0.0658, 0.7734], ["Mg", 0.6297, 0.0981, 0.7058], ["O", 0.3352, 0.1707, 0.9593], ["Mg", 0.4993, 0.3475, 0.9443], ["Mg", 0.9797, 0.8431, 0.9467], ["Mg", 0.8072, 0.4787, 0.9411], ["O", 0.3502, 0.6765, 0.9603], ["O", 0.1471, 0.316, 0.6393], ["O", 0.8355, 0.8275, 0.9182], ["Mg", 0.6455, 0.6443, 0.6599], ["O", 0.6265, 0.2014, 0.7385], ["O", 0.6724, 0.3354, 0.6347], ["O", 0.0734, 0.5727, 0.8486], ["O", 0.6651, 0.5038, 0.915], ["O", 0.1682, 0.3458, 0.9583], ["Mg", 0.5027, 0.3242, 0.6564], ["O", 0.6415, 0.8068, 0.6372], ["O", 0.1397, 0.4791, 0.9079], ["Mg", 0.3682, 0.2766, 0.7756], ["O", 0.9438, 0.0577, 0.8391], ["O", 0.0047, 0.4137, 0.7318], ["O", 0.983, 0.498, 0.9615], ["Mg", 0.6857, 0.1693, 0.9472], ["O", 0.4699, 0.6192, 0.6825], ["O", 0.0093, 0.9984, 0.6378], ["O", 0.5196, 0.1591, 0.6817], ["O", 0.9876, 0.0948, 0.7033], ["O", 0.2408, 0.1948, 0.8153], ["O", 0.9901, 0.4899, 0.6377], ["La", 0.1713, 0.6844, 0.9352], ["Mg", 0.6457, 0.5266, 0.7637], ["La", 0.3917, 0.7045, 0.87], ["O", 0.3104, 0.5511, 0.8137], ["Mg", 0.16, 0.6581, 0.654], ["La", 0.7768, 0.8945, 0.7348], ["O", 0.352, 0.3529, 0.9148]]}, "structure_after_r2scan": {"lattice_angstrom": [[9.567, 5.524, 0.0], [-9.567, 5.524, 0.0], [0.0, 0.0, 46.992]], "sites_fractional": [["Ga", 0.9987, 0.4998, 0.5971], ["Ga", 0.1687, 0.8337, 0.5969], ["Ga", 0.002, 0.0005, 0.5978], ["Ga", 0.1645, 0.3305, 0.5985], ["Ga", 0.3286, 0.6593, 0.5965], ["Ga", 0.3364, 0.1675, 0.5966], ["Ga", 0.5018, 0.4977, 0.5968], ["Ga", 0.6633, 0.8286, 0.5977], ["Ga", 0.4996, 0.9969, 0.5971], ["Ga", 0.6675, 0.3346, 0.5958], ["Ga", 0.8337, 0.6695, 0.5977], ["Ga", 0.8303, 0.1633, 0.5941], ["N", 0.1649, 0.6648, 0.5833], ["N", 0.3347, 0.9995, 0.5833], ["N", 0.1672, 0.1669, 0.5839], ["N", 0.3317, 0.4944, 0.5837], ["N", 0.4971, 0.8289, 0.5837], ["N", 0.5011, 0.3328, 0.5825], ["N", 0.6669, 0.6659, 0.5834], ["N", 0.8323, 0.9951, 0.5836], ["N", 0.6634, 0.1648, 0.5826], ["N", 0.8349, 0.5029, 0.5834], ["N", 0.0015, 0.8344, 0.5837], ["N", 0.0007, 0.3338, 0.5836], ["Ga", 0.1664, 0.6666, 0.5419], ["Ga", 0.3337, 0.0, 0.5419], ["Ga", 0.1667, 0.167, 0.5423], ["Ga", 0.333, 0.4988, 0.5421], ["Ga", 0.4998, 0.8329, 0.5421], ["Ga", 0.5, 0.3334, 0.5415], ["Ga", 0.6669, 0.6666, 0.542], ["Ga", 0.8332, 0.9984, 0.5419], ["Ga", 0.6654, 0.1663, 0.5414], ["Ga", 0.8339, 0.5009, 0.5419], ["Ga", 0.0001, 0.8335, 0.5422], ["Ga", 0.0012, 0.3343, 0.5419], ["N", 0.0, 0.5, 0.5282], ["N", 0.1667, 0.8333, 0.5282], ["N", 0.0, 0.0, 0.5282], ["N", 0.1667, 0.3333, 0.5282], ["N", 0.3333, 0.6667, 0.5282], ["N", 0.3333, 0.1667, 0.5282], ["N", 0.5, 0.5, 0.5282], ["N", 0.6667, 0.8333, 0.5282], ["N", 0.5, 0.0, 0.5282], ["N", 0.6667, 0.3333, 0.5282], ["N", 0.8333, 0.6667, 0.5282], ["N", 0.8333, 0.1667, 0.5282], ["Ga", 0.0, 0.5, 0.4865], ["Ga", 0.1667, 0.8333, 0.4865], ["Ga", 0.0, 0.0, 0.4865], ["Ga", 0.1667, 0.3333, 0.4865], ["Ga", 0.3333, 0.6667, 0.4865], ["Ga", 0.3333, 0.1667, 0.4865], ["Ga", 0.5, 0.5, 0.4865], ["Ga", 0.6667, 0.8333, 0.4865], ["Ga", 0.5, 0.0, 0.4865], ["Ga", 0.6667, 0.3333, 0.4865], ["Ga", 0.8333, 0.6667, 0.4865], ["Ga", 0.8333, 0.1667, 0.4865], ["N", 0.1667, 0.6667, 0.4729], ["N", 0.3333, 1.0, 0.4729], ["N", 0.1667, 0.1667, 0.4729], ["N", 0.3333, 0.5, 0.4729], ["N", 0.5, 0.8333, 0.4729], ["N", 0.5, 0.3333, 0.4729], ["N", 0.6667, 0.6667, 0.4729], ["N", 0.8333, 1.0, 0.4729], ["N", 0.6667, 0.1667, 0.4729], ["N", 0.8333, 0.5, 0.4729], ["N", 0.0, 0.8333, 0.4729], ["N", 1.0, 0.3333, 0.4729], ["Ga", 0.1667, 0.6667, 0.4313], ["Ga", 0.3333, 1.0, 0.4313], ["Ga", 0.1667, 0.1667, 0.4313], ["Ga", 0.3333, 0.5, 0.4313], ["Ga", 0.5, 0.8333, 0.4313], ["Ga", 0.5, 0.3333, 0.4313], ["Ga", 0.6667, 0.6667, 0.4313], ["Ga", 0.8333, 1.0, 0.4313], ["Ga", 0.6667, 0.1667, 0.4313], ["Ga", 0.8333, 0.5, 0.4313], ["Ga", 0.0, 0.8333, 0.4313], ["Ga", 1.0, 0.3333, 0.4313], ["N", 0.0, 0.5, 0.4176], ["N", 0.1667, 0.8333, 0.4176], ["N", 0.0, 0.0, 0.4176], ["N", 0.1667, 0.3333, 0.4176], ["N", 0.3333, 0.6667, 0.4176], ["N", 0.3333, 0.1667, 0.4176], ["N", 0.5, 0.5, 0.4176], ["N", 0.6667, 0.8333, 0.4176], ["N", 0.5, 0.0, 0.4176], ["N", 0.6667, 0.3333, 0.4176], ["N", 0.8333, 0.6667, 0.4176], ["N", 0.8333, 0.1667, 0.4176], ["Ga", 0.0, 0.5, 0.376], ["Ga", 0.1667, 0.8333, 0.376], ["Ga", 0.0, 0.0, 0.376], ["Ga", 0.1667, 0.3333, 0.376], ["Ga", 0.3333, 0.6667, 0.376], ["Ga", 0.3333, 0.1667, 0.376], ["Ga", 0.5, 0.5, 0.376], ["Ga", 0.6667, 0.8333, 0.376], ["Ga", 0.5, 0.0, 0.376], ["Ga", 0.6667, 0.3333, 0.376], ["Ga", 0.8333, 0.6667, 0.376], ["Ga", 0.8333, 0.1667, 0.376], ["N", 0.1667, 0.6667, 0.3624], ["N", 0.3333, 1.0, 0.3624], ["N", 0.1667, 0.1667, 0.3624], ["N", 0.3333, 0.5, 0.3624], ["N", 0.5, 0.8333, 0.3624], ["N", 0.5, 0.3333, 0.3624], ["N", 0.6667, 0.6667, 0.3624], ["N", 0.8333, 1.0, 0.3624], ["N", 0.6667, 0.1667, 0.3624], ["N", 0.8333, 0.5, 0.3624], ["N", 0.0, 0.8333, 0.3624], ["N", 1.0, 0.3333, 0.3624], ["H", 0.3333, 1.0, 0.3407], ["H", 0.1667, 0.1667, 0.3407], ["H", 0.3333, 0.5, 0.3407], ["H", 0.5, 0.8333, 0.3407], ["H", 0.6667, 0.6667, 0.3407], ["H", 0.6667, 0.1667, 0.3407], ["H", 0.8333, 0.5, 0.3407], ["H", 0.0, 0.8333, 0.3407], ["H", 1.0, 0.3333, 0.3407], ["Ga", 0.9975, 0.4989, 0.9999], ["Ga", 0.167, 0.8344, 0.9983], ["Ga", 0.0018, 0.0031, 0.9999], ["Ga", 0.1662, 0.3349, 0.9984], ["Ga", 0.3339, 0.6663, 0.0001], ["Ga", 0.3318, 0.1647, 0.9988], ["Ga", 0.499, 0.4998, 0.0017], ["Ga", 0.6643, 0.8294, 0.0009], ["Ga", 0.4987, 0.9964, 0.9988], ["Ga", 0.6635, 0.3319, 0.0017], ["Ga", 0.8331, 0.6621, 0.0018], ["Ga", 0.8361, 0.1652, 0.0016], ["N", 0.1659, 0.6677, 0.0127], ["N", 0.3338, 0.9993, 0.0127], ["N", 0.1679, 0.1689, 0.013], ["N", 0.331, 0.4989, 0.0139], ["N", 0.4998, 0.8333, 0.0138], ["N", 0.4957, 0.3304, 0.0141], ["N", 0.6673, 0.6654, 0.0146], ["N", 0.833, 0.9966, 0.014], ["N", 0.6654, 0.163, 0.0134], ["N", 0.832, 0.4963, 0.0149], ["N", 0.0014, 0.8346, 0.0131], ["N", 0.0014, 0.334, 0.0138], ["Ga", 0.1665, 0.6672, 0.0546], ["Ga", 0.3335, 0.9999, 0.0546], ["Ga", 0.1673, 0.1677, 0.0547], ["Ga", 0.3324, 0.4995, 0.0551], ["Ga", 0.4999, 0.8337, 0.0552], ["Ga", 0.4989, 0.3326, 0.0554], ["Ga", 0.6668, 0.6667, 0.0557], ["Ga", 0.8335, 0.9993, 0.0554], ["Ga", 0.6661, 0.1656, 0.0551], ["Ga", 0.8335, 0.4994, 0.0558], ["Ga", 0.0008, 0.834, 0.0549], ["Ga", 0.001, 0.334, 0.0551], ["N", 0.0, 0.5, 0.0689], ["N", 0.1667, 0.8333, 0.0689], ["N", 0.0, 0.0, 0.0689], ["N", 0.1667, 0.3333, 0.0689], ["N", 0.3333, 0.6667, 0.0689], ["N", 0.3333, 0.1667, 0.0689], ["N", 0.5, 0.5, 0.0689], ["N", 0.6667, 0.8333, 0.0689], ["N", 0.5, 0.0, 0.0689], ["N", 0.6667, 0.3333, 0.0689], ["N", 0.8333, 0.6667, 0.0689], ["N", 0.8333, 0.1667, 0.0689], ["Ga", 0.0, 0.5, 0.1105], ["Ga", 0.1667, 0.8333, 0.1105], ["Ga", 0.0, 0.0, 0.1105], ["Ga", 0.1667, 0.3333, 0.1105], ["Ga", 0.3333, 0.6667, 0.1105], ["Ga", 0.3333, 0.1667, 0.1105], ["Ga", 0.5, 0.5, 0.1105], ["Ga", 0.6667, 0.8333, 0.1105], ["Ga", 0.5, 0.0, 0.1105], ["Ga", 0.6667, 0.3333, 0.1105], ["Ga", 0.8333, 0.6667, 0.1105], ["Ga", 0.8333, 0.1667, 0.1105], ["N", 0.1667, 0.6667, 0.1242], ["N", 0.3333, 1.0, 0.1242], ["N", 0.1667, 0.1667, 0.1242], ["N", 0.3333, 0.5, 0.1242], ["N", 0.5, 0.8333, 0.1242], ["N", 0.5, 0.3333, 0.1242], ["N", 0.6667, 0.6667, 0.1242], ["N", 0.8333, 1.0, 0.1242], ["N", 0.6667, 0.1667, 0.1242], ["N", 0.8333, 0.5, 0.1242], ["N", 0.0, 0.8333, 0.1242], ["N", 1.0, 0.3333, 0.1242], ["Ga", 0.1667, 0.6667, 0.1658], ["Ga", 0.3333, 1.0, 0.1658], ["Ga", 0.1667, 0.1667, 0.1658], ["Ga", 0.3333, 0.5, 0.1658], ["Ga", 0.5, 0.8333, 0.1658], ["Ga", 0.5, 0.3333, 0.1658], ["Ga", 0.6667, 0.6667, 0.1658], ["Ga", 0.8333, 1.0, 0.1658], ["Ga", 0.6667, 0.1667, 0.1658], ["Ga", 0.8333, 0.5, 0.1658], ["Ga", 0.0, 0.8333, 0.1658], ["Ga", 1.0, 0.3333, 0.1658], ["N", 0.0, 0.5, 0.1794], ["N", 0.1667, 0.8333, 0.1794], ["N", 0.0, 0.0, 0.1794], ["N", 0.1667, 0.3333, 0.1794], ["N", 0.3333, 0.6667, 0.1794], ["N", 0.3333, 0.1667, 0.1794], ["N", 0.5, 0.5, 0.1794], ["N", 0.6667, 0.8333, 0.1794], ["N", 0.5, 0.0, 0.1794], ["N", 0.6667, 0.3333, 0.1794], ["N", 0.8333, 0.6667, 0.1794], ["N", 0.8333, 0.1667, 0.1794], ["Ga", 0.0, 0.5, 0.2211], ["Ga", 0.1667, 0.8333, 0.2211], ["Ga", 0.0, 0.0, 0.2211], ["Ga", 0.1667, 0.3333, 0.2211], ["Ga", 0.3333, 0.6667, 0.2211], ["Ga", 0.3333, 0.1667, 0.2211], ["Ga", 0.5, 0.5, 0.2211], ["Ga", 0.6667, 0.8333, 0.2211], ["Ga", 0.5, 0.0, 0.2211], ["Ga", 0.6667, 0.3333, 0.2211], ["Ga", 0.8333, 0.6667, 0.2211], ["Ga", 0.8333, 0.1667, 0.2211], ["N", 0.1667, 0.6667, 0.2347], ["N", 0.3333, 1.0, 0.2347], ["N", 0.1667, 0.1667, 0.2347], ["N", 0.3333, 0.5, 0.2347], ["N", 0.5, 0.8333, 0.2347], ["N", 0.5, 0.3333, 0.2347], ["N", 0.6667, 0.6667, 0.2347], ["N", 0.8333, 1.0, 0.2347], ["N", 0.6667, 0.1667, 0.2347], ["N", 0.8333, 0.5, 0.2347], ["N", 0.0, 0.8333, 0.2347], ["N", 1.0, 0.3333, 0.2347], ["H", 0.3333, 1.0, 0.2564], ["H", 0.1667, 0.1667, 0.2564], ["H", 0.3333, 0.5, 0.2564], ["H", 0.5, 0.8333, 0.2564], ["H", 0.6667, 0.6667, 0.2564], ["H", 0.6667, 0.1667, 0.2564], ["H", 0.8333, 0.5, 0.2564], ["H", 0.0, 0.8333, 0.2564], ["H", 1.0, 0.3333, 0.2564], ["O", 0.81, 0.8003, 0.6914], ["O", 0.3331, 0.3263, 0.6847], ["O", 0.8292, 0.5275, 0.8094], ["O", 0.8371, 0.6535, 0.9628], ["La", 0.7064, 0.0831, 0.8304], ["La", 0.0268, 0.1486, 0.79], ["Mg", 0.6768, 0.6572, 0.9449], ["O", 0.6946, 0.0022, 0.9107], ["Mg", 0.9481, 0.2476, 0.7178], ["Mg", 0.3533, 0.0175, 0.6562], ["Mg", 0.6595, 0.1628, 0.8922], ["Mg", 0.4368, 0.4875, 0.7121], ["Mg", 0.1864, 0.837, 0.6983], ["Mg", 0.8138, 0.6522, 0.8963], ["Mg", 0.4505, 0.7578, 0.7086], ["O", 0.452, 0.9053, 0.7779], ["Mg", 0.9257, 0.4286, 0.887], ["Mg", 0.6889, 0.3631, 0.8326], ["O", 0.2801, 0.8676, 0.9009], ["Mg", 0.341, 0.4835, 0.655], ["Mg", 0.3873, 0.4176, 0.8287], ["O", 0.8379, 0.6797, 0.6373], ["O", 0.6285, 0.9364, 0.7034], ["La", 0.1946, 0.1116, 0.7241], ["Mg", 0.1451, 0.4668, 0.8343], ["Mg", 0.5913, 0.3294, 0.7126], ["Mg", 0.3681, 0.0339, 0.8764], ["O", 0.0071, 0.6672, 0.6863], ["O", 0.5045, 0.5046, 0.9627], ["O", 0.0995, 0.8446, 0.7994], ["Mg", 0.831, 0.645, 0.7037], ["Mg", 0.9773, 0.7979, 0.7651], ["O", 0.57, 0.4372, 0.8506], ["Mg", 0.9803, 0.3289, 0.9412], ["O", 0.508, 0.9972, 0.8573], ["O", 0.5095, 0.4024, 0.7392], ["Mg", 0.1747, 0.1798, 0.9393], ["O", 0.8388, 0.1572, 0.9624], ["O", 0.2079, 0.0041, 0.8543], ["O", 0.8905, 0.7623, 0.8619], ["Mg", 0.0886, 0.7814, 0.8702], ["La", 0.5144, 0.7413, 0.789], ["Mg", 0.0339, 0.6207, 0.7323], ["O", 0.0041, 0.9813, 0.7551], ["Mg", 0.5097, 0.3721, 0.8899], ["La", 0.8442, 0.3682, 0.7708], ["O", 0.3231, 0.7927, 0.6841], ["Mg", 0.0152, 0.8407, 0.6553], ["O", 0.1866, 0.995, 0.6809], ["Mg", 0.8225, 0.9858, 0.9445], ["O", 0.8026, 0.3077, 0.9184], ["O", 0.7427, 0.754, 0.7759], ["O", 0.8468, 0.6017, 0.7441], ["La", 0.7333, 0.6654, 0.8258], ["O", 0.6528, 0.2198, 0.8023], ["O", 0.2115, 0.2895, 0.7565], ["O", 0.0711, 0.1356, 0.8986], ["O", 0.6632, 0.8211, 0.9614], ["Mg", 0.0402, 0.6506, 0.8115], ["Mg", 0.2502, 0.8573, 0.7711], ["Mg", 0.9753, 0.3233, 0.6516], ["La", 0.8264, 0.0002, 0.6652], ["O", 0.3475, 0.1728, 0.6356], ["Mg", 0.3547, 0.5086, 0.9409], ["O", 0.0053, 0.0105, 0.96], ["O", 0.5168, 0.4914, 0.7948], ["O", 0.6776, 0.4875, 0.684], ["O", 0.6505, 0.322, 0.9629], ["O", 0.8546, 0.1415, 0.755], ["O", 0.5047, 0.9924, 0.6369], ["O", 0.5044, 0.4921, 0.6357], ["O", 0.7744, 0.2835, 0.8592], ["O", 0.166, 0.8478, 0.9582], ["Mg", 0.2396, 0.0332, 0.8122], ["O", 0.4172, 0.6804, 0.9084], ["O", 0.4879, 0.1795, 0.9041], ["Mg", 0.5225, 0.1079, 0.7712], ["O", 0.8247, 0.2273, 0.6847], ["O", 0.432, 0.6388, 0.7413], ["O", 0.0258, 0.3613, 0.8004], ["O", 0.8221, 0.1647, 0.6326], ["O", 0.5012, 0.9946, 0.9582], ["La", 0.8556, 0.9588, 0.8808], ["Mg", 0.1899, 0.169, 0.6575], ["Mg", 0.3462, 0.0085, 0.9383], ["O", 0.965, 0.6182, 0.9034], ["Mg", 0.1898, 0.3448, 0.8944], ["O", 0.2273, 0.3686, 0.8551], ["O", 0.1403, 0.8334, 0.7368], ["O", 0.1758, 0.8345, 0.6361], ["Mg", 0.6642, 0.1775, 0.6519], ["O", 0.625, 0.8215, 0.8375], ["Mg", 0.1484, 0.1562, 0.8532], ["La", 0.2096, 0.4969, 0.7643], ["O", 0.1106, 0.6339, 0.7735], ["O", 0.3121, 0.6389, 0.6356], ["Mg", 0.8303, 0.5114, 0.6541], ["Mg", 0.4703, 0.8035, 0.6535], ["Mg", 0.5202, 0.8361, 0.9381], ["O", 0.3407, 0.0948, 0.7729], ["Mg", 0.6434, 0.1179, 0.7077], ["O", 0.329, 0.1613, 0.9588], ["Mg", 0.4961, 0.3375, 0.9435], ["Mg", 0.9833, 0.8309, 0.9468], ["Mg", 0.811, 0.4756, 0.9406], ["O", 0.3471, 0.6697, 0.9613], ["O", 0.1522, 0.324, 0.6392], ["O", 0.8346, 0.814, 0.919], ["Mg", 0.6515, 0.6542, 0.6597], ["O", 0.6466, 0.2286, 0.7402], ["O", 0.6757, 0.3428, 0.6349], ["O", 0.1121, 0.6247, 0.8488], ["O", 0.659, 0.5017, 0.9163], ["O", 0.1639, 0.3398, 0.9585], ["Mg", 0.5077, 0.3339, 0.6569], ["O", 0.6472, 0.8161, 0.6373], ["O", 0.0901, 0.4359, 0.9064], ["Mg", 0.384, 0.3014, 0.7753], ["O", 0.9424, 0.0812, 0.8378], ["O", 0.0259, 0.4375, 0.7316], ["O", 0.9859, 0.4917, 0.9609], ["Mg", 0.6796, 0.1711, 0.9478], ["O", 0.4753, 0.6332, 0.6822], ["O", 0.0122, 0.0059, 0.6376], ["O", 0.5277, 0.1728, 0.683], ["O", 0.0022, 0.1168, 0.7018], ["O", 0.2546, 0.219, 0.8135], ["O", 0.9946, 0.4984, 0.6377], ["La", 0.174, 0.6602, 0.9294], ["Mg", 0.6556, 0.552, 0.7626], ["La", 0.406, 0.7535, 0.8647], ["O", 0.3343, 0.5864, 0.8166], ["Mg", 0.1641, 0.6676, 0.6543], ["La", 0.7931, 0.9169, 0.7346], ["O", 0.3509, 0.3556, 0.9149]]}, "definitions": "The barrier for holes is the channel's valence edge less the insulator's, and that for electrons is the insulator's conduction edge less the channel's. By our own rule, the glass's valence edge passes over one filled level for every 20 anions, which in oxides usually puts it 0.2 to 0.7 eV under the highest, and with nitrogen can put it further. Its conduction edge passes over up to as many empty levels that are spread over fewer than ten atoms.", "run_times": ["r²SCAN and HSE06 on the channel's crystal (4 atoms): 11 s on 16 vCPUs (Intel Xeon).", "melt, quench and vibrations of the glass with PET-MAD, 6 runs (126 atoms): 1,002 to 2,464 s each on 4 vCPUs (AMD EPYC, Intel Xeon).", "r²SCAN relaxation of the glass in the DFT code, 6 runs (126 atoms): 178 to 383 s each on 16 vCPUs (AMD EPYC, Intel Xeon).", "levels of the glass in the DFT code, once with HSE06 and twice with dielectric-dependent PBE0, 6 runs (126 atoms): 284 to 640 s each on 16 vCPUs (AMD EPYC, Intel Xeon).", "melt and quench of the insulator on the channel with PET-MAD, 10 runs (303 atoms): 754 to 2,238 s each on 16 vCPUs (AMD EPYC, Intel Xeon).", "r²SCAN relaxation of the stack in the DFT code, 10 runs (393 atoms): 368 to 1,108 s each on 16 vCPUs (AMD EPYC, Intel Xeon)."]}